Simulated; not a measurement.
{"formula": "K4(O2)Br3", "space_group": "C2/c", "property": "orbital make-up of the electronic states", "method": {"name": "r²SCAN+rVV10, with Löwdin's projections of the states", "program": "our DFT code", "known_error": "In our tests on 61 crystals, our DFT code and VASP agreed within 0.05 eV on a centre and 1 point on a share nine times in ten, but another choice of orbitals often changes a share by 10 to 60% of itself, and typically moves a centre by 0.1 eV, or by 0.3 for an early metal's d and 0.7 for a metal's p."}, "notes": ["Our DFT code projects the states on free atoms' orbitals, made orthogonal by Löwdin's method, and our own script averages over energy, so counts and shares are approximate.", "A shell's centre is the mean energy of the middle 80% of its filled states, over all its element's atoms, and its marks are the means around their 10% and 90% points. Its count includes its share of the bonds, so a formally empty shell has one too.", "What a shell has below the lowest energy that is counted, as in the 2s bands of N, O and F, is left out, so its count can be short.", "Energies are from the valence-band top, and states are counted down to −12 eV, or −17 for K 3p. A shell may have gaps between its marks, so its centre is a mean and needn't be a level. Weight in a distant band can pull a mark far out, and the centre too.", "The shares of the highest filled and the lowest empty state are means over any states that are degenerate with them. Those within 0.3 eV can differ, since a flatter band nearby can outweigh that state.", "The rest of the states lies in shells that aren't named, such as most elements' outer s, or in no orbital, as between the atoms. Most metals' empty p shells aren't projected on, so their neighbours' counts and shares take in part of that weight.", "These states are calculated without spin–orbit coupling, which would split Br 4p.", "The remaining notes are on the crystal's structure and ground state.", "Where the moments lie on non-metals, the gap in r²SCAN+rVV10 can be far narrower than a hybrid functional's.", "r²SCAN+rVV10 can choose the wrong magnetic order, or give one to a crystal that really has none."], "caution": "The crystal's structure or ground state is in some doubt; see the notes after the results.", "values": {"filled_shells": {"K 3p": {"electrons_per_atom": 6.0, "centre_eV": -13.19, "lower_mark_eV": -13.4, "upper_mark_eV": -13.0}, "O 2p": {"electrons_per_atom": 4.2, "centre_eV": -4.24, "lower_mark_eV": -6.7, "upper_mark_eV": -0.2}, "Br 4p": {"electrons_per_atom": 5.7, "centre_eV": -2.15, "lower_mark_eV": -2.6, "upper_mark_eV": -1.7}}, "shares_within_0.3_eV_of_the_valence_band_top_percent": {"O 2p": 96, "Br 4p": 1, "the rest": 3}, "shares_within_0.3_eV_of_the_conduction_band_bottom_percent": {"O 2p": 95, "Br 4p": 1, "the rest": 4}, "shares_of_the_highest_filled_state_percent": {"O 2p": 96, "Br 4p": 1, "the rest": 3}, "shares_of_the_lowest_empty_state_percent": {"O 2p": 95, "the rest": 5}, "other_spins_edge_below_the_valence_band_top_eV": 0.45, "other_spins_edge_above_the_conduction_band_bottom_eV": 2.34, "top_and_bottom_have_opposite_spins": false}, "structure": {"cell": {"a": 15.347, "b": 8.646, "c": 8.018, "beta": 92.75}, "sites": [["K", "8f", 0.0564, 0.2239, 0.0159], ["K", "8f", 0.2223, 0.427, 0.2812], ["O", "8f", 0.2223, 0.2955, 0.9563], ["Br", "4e", 0, 0.5151, 0.25], ["Br", "8f", 0.1322, 0.1122, 0.4053]], "relaxed_in": "r²SCAN+rVV10", "starting_structure": "a calculated one from the Alexandria database"}, "ground_state": {"method": "r²SCAN+rVV10", "program": "our DFT code", "energy_above_hull_meV_per_atom": 53, "magnetic_order": "ferromagnetic", "kind_of_order_is_decided_in_this_method": false}, "notes_on_the_results": {"notes": ["The highest energy at which K 3p holds most of the states is −12.85 eV, and the next band begins 5.95 eV above that.", "The remaining notes are on the crystal's structure and ground state.", "The magnetic order is undecided, since the lowest states are too close to rank with confidence."]}, "run_times": {"this_property": ["Our DFT code, r²SCAN+rVV10 single point with density of states (18 atoms, 48 k-points, 448-point k-mesh for the density of states, spin-polarised): 3.3 min on 16 vCPUs (Intel Xeon)."]}}